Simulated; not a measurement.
{"formula": "NaAlO2", "space_group": "Pna2_1", "property": "electronic permittivity and Born charges", "method": {"name": "HSE06 perturbation theory, with the ions held, on the structure from r²SCAN", "program": "dft", "known_error": "In our tests of HSE06 on 19 crystals without moments, the electronic permittivity was typically 2% from the measured one, and at worst 35% too low."}, "notes": ["The indices and the reflectance, at normal incidence, hold well below the gap and above the vibrations, and the polarisability is by Clausius and Mossotti's relation. A single permittivity is a mean over directions, and the single index and the reflectance follow from the mean electronic permittivity. The principal indices are listed lowest first, and the birefringence is their spread.", "Tensors have x along a and y in the plane of a and b, and a Born tensor is that of the atom at its site's listed position, with a row for each direction of the field. An element's sites are numbered in the structure's order.", "The structure's stability wasn't tested in HSE06.", "The remaining notes are on the crystal's structure and ground state.", "The gap in r²SCAN is typically 20 to 30% too narrow, by our tests."], "values": {"electronic_permittivity": 2.43, "refractive_index": 1.56, "principal_refractive_indices": [1.552, 1.562, 1.564], "birefringence": 0.012, "reflectance_below_the_gap": 0.048, "electronic_polarisability_Å3_per_formula_unit": 3.78, "electronic_permittivity_tensor": [[2.45, 0, 0], [0, 2.41, 0], [0, 0, 2.44]], "born_charges_e": [{"site": "Na", "mean": 1.06, "tensor": [[1.04, -0.01, -0.01], [-0.01, 1.05, -0.01], [-0.01, -0.01, 1.07]]}, {"site": "Al", "mean": 2.45, "tensor": [[2.49, -0.06, -0.03], [0.13, 2.41, -0.09], [0.03, 0.11, 2.46]]}, {"site": "O1", "mean": -1.75, "tensor": [[-1.42, -0.09, 0.11], [-0.16, -1.74, 0.38], [0.12, 0.38, -2.1]]}, {"site": "O2", "mean": -1.76, "tensor": [[-2.11, 0.39, -0.04], [0.39, -1.73, -0.07], [-0.02, -0.07, -1.43]]}]}, "measured": ["Measured: refractive index 1.566 (at 589 nm)."], "structure": {"cell": {"a": 5.388, "b": 7.007, "c": 5.202}, "sites": [["Na", "4a", 0.0674, 0.1227, 0], ["Al", "4a", 0.0621, 0.6259, 0.0174], ["O", "4a", 0.0333, 0.5785, 0.3487], ["O", "4a", 0.1229, 0.1728, 0.4454]], "relaxed_in": "r²SCAN", "starting_structure": "a calculated one from the Materials Project"}, "ground_state": {"method": "r²SCAN", "program": "dft", "energy_above_hull_meV_per_atom": 0, "magnetic_order": "none"}, "run_times": {"this_property": ["HSE06 single point (16 atoms, 18 k-points): 11 s on 16 vCPUs (AMD EPYC).", "HSE06 DFPT permittivity and Born charges with their ground state (16 atoms, 18 k-points, further k-points of its own for the field's response): 31 s on 16 vCPUs (AMD EPYC).", "Together these used 11 vCPU-minutes."]}}